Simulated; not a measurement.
{"material": "AuGa on 3C-SiC(110)", "family": "contacts to silicon carbide", "design": {"semiconductor": "3C-SiC", "face": "(110)", "contact": "AuGa"}, "name": "AuGa on 3C-SiC(110)", "semiconductor": "3C-SiC", "semiconductor_face": "(110)", "contact": "AuGa", "contact_structure": "relaxed from COD 9008926", "contact_space_group": "Pnma", "spin": "none, so any magnetic order is left out", "terminating_element": null, "segregated_element": null, "method": "Periodic cells of alternating semiconductor and contact, each with two interfaces and its own orientation of the contact, which takes the strain. The learned potential PET-MAD chose each cell's endings and arrangement. Our DFT code then relaxed all but the semiconductor's middle in r²SCAN (PAW, 480 eV). A barrier joins r²SCAN's Fermi level to the bulk's HSE06 band edges through the electrostatic potential in that middle, with spin–orbit coupling in the valence edge. It and the interface energy are means of the cell's two interfaces. The interface energy is against the bulk semiconductor and the strained contact, whose strain energy is the learned potential's, at the chemical potentials given, which are in the middle of any range that is left free, and against the pure element for any added atoms. That with no reservoir has each cell at the potentials that favour it least, of those that the two crystals allow. A relaxation has settled once its forces are under 0.12 eV/Å and the next step promises under 0.03 eV, or once they are under 0.35 eV/Å and two steps have gained under 0.03 eV.", "check_against_measurements": {"summary": "This method failed its comparison with measurements on such contacts. Against 8 published barriers of cleanly laid or reacted contacts on bare 6H-SiC, it was 0.39 eV off (root mean square), and 0.18 eV too high on average. Seven more, on oxygen-covered 3C-SiC, were 0.71 eV too low. Over all 15, the difference between two contacts was 0.51 eV off, which is worse than the 0.41 eV of predicting none, and had the right sign in only 12 of 23 pairs that differ by 0.2 eV or more. Most compounds, and interface energies, are unchecked. The calculated gaps are 0.11 to 0.14 eV under the measured ones in Hara's thesis (Kyoto University). So these values are this method's, and aren't known to be a real contact's.", "properties": {}}, "notes": ["every interface is clean and at 0 K; the search lets the outer 3 to 4 Å of each crystal mix, which for a reactive metal can take up most or all of the contact, as that may be only 11 Å thick", "the search is short and can miss the lowest arrangement, and the barriers have no image lowering or band bending", "the k-mesh is shifted to leave out the zone's centre, so states at a band's very edge aren't sampled; a negative barrier means that the Fermi level lies in the band, and its size is rough", "VASP supplied the band edges' small steps from the k-mesh to the true extrema, and the spin–orbit shift"], "electron_barrier_eV": 0.62, "hole_barrier_eV": 1.61, "hse06_band_gap_eV": 2.22, "interface_energy_J_per_m2": 1.8, "interface_energy_with_no_reservoir_J_per_m2": 1.93, "values_are": "means over the cells", "cells_without_a_result": 0, "barrier_standard_error_eV": 0.19, "barrier_standard_error_is": "from the 0.27 eV by which such a contact's cells usually scatter", "chemical_potentials_against_the_elements_eV": {"Si": -0.36, "C": -0.36, "Au": -0.22, "Ga": -0.22}, "cells": [{"contact_face": "(001)", "contact_strains_percent": [6.5, -6.1], "area_angstrom2": 67.0, "formula": "C70Au23Ga28Si70", "electron_barrier_eV": 0.63, "hole_barrier_eV": 1.59, "interface_energy_J_per_m2": 1.83, "k_mesh": [4, 4, 1], "largest_force_eV_per_angstrom": 0.07, "relaxation_settled": true, "thickest_mixed_layer_angstrom": 0.0, "contact_atoms": 51, "contact_atoms_over_3.6_angstrom_from_the_semiconductors": 31, "structure_from_the_learned_potential": {"lattice_angstrom": [[-6.157, 4.354, 0.0], [-3.079, -8.707, 0.0], [2.41, -2.987, 35.817]], "species": ["Ga", "Ga", "Ga", "Au", "Au", "Au", "Au", "Au", "Au", "Ga", "Ga", "Ga", "Ga", "Ga", "Si", "Si", "C", "Si", "C", "Si", "C", "C", "C", "Si", "C", "Si", "C", "Si", "C", "Si", "Si", "C", "C", "Si", "C", "C", "C", "C", "Si", "Si", "Si", "Si", "Si", "C", "Si", "C", "Si", "C", "Si", "C", "Si", "C", "Si", "C", "Si", "C", "Si", "C", "Si", "C", "Si", "C", "Si", "C", "Si", "C", "Si", "C", "Si", "C", "Si", "C", "Si", "C", "Si", "C", "Si", "C", "Si", "C", "Si", "C", "Si", "C", "Si", "C", "Si", "C", "Si", "C", "Si", "C", "Si", "C", "Si", "C", "Si", "C", "Si", "C", "Si", "C", "Si", "C", "Si", "C", "Si", "C", "Si", "C", "Si", "C", "Si", "C", "Si", "C", "Si", "C", "Si", "C", "Si", "C", "Si", "C", "Si", "C", "Si", "Si", "Si", "C", "Si", "C", "C", "C", "Si", "C", "C", "C", "Si", "Si", "Si", "Si", "C", "C", "C", "Si", "C", "C", "C", "Si", "Si", "C", "Si", "Si", "Ga", "Ga", "Ga", "Ga", "Ga", "Au", "Au", "Au", "Au", "Au", "Ga", "Ga", "Ga", "Ga", "Ga", "Ga", "Au", "Au", "Au", "Au", "Au", "Au", "Ga", "Ga", "Ga", "Ga", "Ga", "Ga", "Au", "Au", "Au", "Au", "Au", "Au", "Ga", "Ga", "Ga"], "cartesian_positions_angstrom": [[-3.574, -5.45, -14.843], [-1.14, -4.04, -14.585], [-3.753, 2.022, -14.427], [-4.533, -7.626, -13.886], [-6.261, -4.807, -12.528], [-6.148, 3.644, -12.354], [-3.243, -0.754, -12.481], [-6.176, -0.614, -12.433], [-2.953, -4.865, -12.433], [-7.701, -2.653, -11.872], [-4.68, -2.74, -11.891], [-4.716, 1.617, -11.913], [-1.597, -2.569, -11.824], [-4.647, -6.569, -11.601], [-3.079, 0.02, -10.042], [-3.068, -8.67, -9.998], [-4.611, 1.07, -9.977], [-6.153, 0.037, -9.974], [-7.689, -3.285, -9.939], [-6.155, -4.318, -9.964], [-1.536, -3.289, -9.937], [-4.622, -7.63, -9.945], [-4.618, -3.293, -9.937], [-3.081, -4.312, -9.961], [-3.07, -1.094, -8.506], [-7.694, -2.175, -8.47], [-6.158, 3.259, -8.492], [-4.62, 2.18, -8.491], [-6.156, -1.104, -8.489], [-4.611, -2.171, -8.478], [-1.536, -2.168, -8.469], [-3.081, -5.456, -8.476], [-6.157, -5.466, -8.47], [-4.618, -6.534, -8.452], [-4.617, 1.091, -6.946], [-7.693, -3.262, -6.931], [-4.612, -3.26, -6.932], [-1.536, -3.254, -6.926], [-9.226, -4.355, -6.933], [-3.08, -0.002, -6.944], [-6.158, 0.007, -6.94], [-6.154, -4.347, -6.923], [-3.073, -4.348, -6.924], [-1.537, 1.082, -6.923], [-4.624, -2.175, -5.388], [-6.16, -5.448, -5.392], [-4.617, 2.17, -5.399], [-6.16, -1.08, -5.401], [-1.54, -2.168, -5.385], [-3.077, -5.446, -5.393], [-4.619, -6.531, -5.388], [-3.086, -1.086, -5.395], [-7.692, -2.178, -5.39], [-6.15, 3.264, -5.393], [-3.079, 0.0, -3.848], [-4.618, -3.265, -3.848], [-6.157, -4.354, -3.848], [-4.618, 1.088, -3.848], [0.0, 0.0, -3.848], [-1.539, -3.265, -3.848], [-3.079, -4.354, -3.848], [-1.539, 1.088, -3.848], [-6.157, 0.0, -3.848], [-7.696, -3.265, -3.848], [-4.618, -6.531, -2.309], [-3.079, -1.088, -2.309], [-4.618, -2.177, -2.309], [-6.157, -5.442, -2.309], [-7.696, -2.177, -2.309], [-6.157, 3.265, -2.309], [-1.539, -2.177, -2.309], [-3.079, -5.442, -2.309], [-4.618, 2.177, -2.309], [-6.157, -1.088, -2.309], [-3.079, -4.354, -0.77], [-1.539, 1.088, -0.77], [-3.079, 0.0, -0.77], [-4.618, -3.265, -0.77], [-6.157, 0.0, -0.77], [-7.696, -3.265, -0.77], [0.0, 0.0, -0.77], [-1.539, -3.265, -0.77], [-6.157, -4.354, -0.77], [-4.618, 1.088, -0.77], [-1.539, -2.177, 0.77], [-3.079, -5.442, 0.77], [-4.618, -6.531, 0.77], [-3.079, -1.088, 0.77], [-4.618, 2.177, 0.77], [-6.157, -1.088, 0.77], [-7.696, -2.177, 0.77], [-6.157, 3.265, 0.77], [-4.618, -2.177, 0.77], [-6.157, -5.442, 0.77], [0.0, 0.0, 2.309], [-1.539, -3.265, 2.309], [-3.079, -4.354, 2.309], [-1.539, 1.088, 2.309], [-6.157, -4.354, 2.309], [-4.618, 1.088, 2.309], [-6.157, 0.0, 2.309], [-7.696, -3.265, 2.309], [-3.079, 0.0, 2.309], [-4.618, -3.265, 2.309], [-7.696, -2.177, 3.848], [-6.157, 3.265, 3.848], [-1.539, -2.177, 3.848], [-3.079, -5.442, 3.848], [-4.618, -2.177, 3.848], [-6.157, -5.442, 3.848], [-4.618, 2.177, 3.848], [-6.157, -1.088, 3.848], [-4.618, -6.531, 3.848], [-3.079, -1.088, 3.848], [-6.165, -0.004, 5.397], [-7.697, -3.272, 5.39], [-0.003, 0.003, 5.386], [-1.542, -3.265, 5.391], [-3.082, -0.002, 5.392], [-4.617, -3.261, 5.394], [-6.154, -4.351, 5.392], [-4.625, 1.082, 5.39], [-3.081, -4.351, 5.388], [-1.545, 1.087, 5.39], [-1.534, -2.174, 6.926], [-3.07, -5.444, 6.923], [-4.612, -2.172, 6.933], [-4.619, 2.175, 6.928], [-4.613, -6.527, 6.93], [-6.152, 3.269, 6.92], [-7.686, -2.179, 6.934], [-6.158, -5.446, 6.925], [-3.072, -1.084, 6.934], [-6.15, -1.088, 6.936], [-3.075, -4.358, 8.459], [-1.538, -3.285, 8.472], [-4.618, -3.29, 8.471], [-4.615, 1.077, 8.489], [-3.068, -8.709, 8.468], [-3.07, 0.008, 8.481], [-6.159, -4.356, 8.47], [-6.153, -0.003, 8.483], [-4.599, -7.628, 8.485], [-7.694, -3.273, 8.49], [-6.158, 3.236, 9.932], [-1.54, -2.14, 9.95], [-3.083, -1.126, 9.93], [-6.134, -5.475, 9.942], [-3.066, -5.464, 9.953], [-4.612, 2.224, 9.975], [-4.624, -2.156, 9.966], [-6.164, -1.112, 9.971], [-4.6, -6.514, 10.008], [-7.69, -2.169, 10.028], [-2.964, -4.501, 11.674], [-6.197, 3.915, 11.826], [-6.173, -4.831, 11.851], [-3.094, -0.62, 11.897], [-6.022, -0.443, 11.881], [-4.722, -7.238, 12.436], [-4.561, 1.604, 12.434], [-4.654, -2.741, 12.409], [-7.721, -2.916, 12.456], [-1.377, -2.674, 12.447], [-4.166, -5.212, 13.982], [-7.509, -0.916, 14.122], [-3.108, 0.921, 14.588], [-7.589, -3.663, 14.94], [-1.002, -1.913, 14.838], [-4.586, -2.355, 14.876], [-5.396, -4.61, 16.126], [-4.781, 2.526, 15.819], [-2.391, -3.853, 15.978], [-3.702, -8.288, 16.129], [-3.134, -0.987, 16.372], [-6.425, -1.755, 16.585], [-2.774, 1.624, 17.278], [-6.031, 0.684, 17.154], [-3.245, -5.961, 17.173], [-5.808, -3.57, 18.468], [-5.43, 3.866, 18.211], [-2.637, -2.759, 18.363], [-8.176, -2.452, 19.255], [-2.347, -0.262, 19.073], [-5.564, -1.034, 19.34], [-6.376, -6.154, 19.647], [-6.384, 1.812, 19.438], [-3.798, -4.571, 19.806], [-4.129, -6.959, 20.847], [-4.081, 0.263, 20.931], [-7.599, -0.098, 20.888]]}, "structure_relaxed_in_r2scan": {"lattice_angstrom": [[-6.157, 4.354, 0.0], [-3.079, -8.707, 0.0], [2.478, -2.98, 35.908]], "species": ["Ga", "Ga", "Ga", "Au", "Au", "Au", "Au", "Au", "Au", "Ga", "Ga", "Ga", "Ga", "Ga", "Si", "Si", "C", "Si", "C", "Si", "C", "C", "C", "Si", "C", "Si", "C", "Si", "C", "Si", "Si", "C", "C", "Si", "C", "C", "C", "C", "Si", "Si", "Si", "Si", "Si", "C", "Si", "C", "Si", "C", "Si", "C", "Si", "C", "Si", "C", "Si", "C", "Si", "C", "Si", "C", "Si", "C", "Si", "C", "Si", "C", "Si", "C", "Si", "C", "Si", "C", "Si", "C", "Si", "C", "Si", "C", "Si", "C", "Si", "C", "Si", "C", "Si", "C", "Si", "C", "Si", "C", "Si", "C", "Si", "C", "Si", "C", "Si", "C", "Si", "C", "Si", "C", "Si", "C", "Si", "C", "Si", "C", "Si", "C", "Si", "C", "Si", "C", "Si", "C", "Si", "C", "Si", "C", "Si", "C", "Si", "C", "Si", "C", "Si", "Si", "Si", "C", "Si", "C", "C", "C", "Si", "C", "C", "C", "Si", "Si", "Si", "Si", "C", "C", "C", "Si", "C", "C", "C", "Si", "Si", "C", "Si", "Si", "Ga", "Ga", "Ga", "Ga", "Ga", "Au", "Au", "Au", "Au", "Au", "Ga", "Ga", "Ga", "Ga", "Ga", "Ga", "Au", "Au", "Au", "Au", "Au", "Au", "Ga", "Ga", "Ga", "Ga", "Ga", "Ga", "Au", "Au", "Au", "Au", "Au", "Au", "Ga", "Ga", "Ga"], "cartesian_positions_angstrom": [[-3.532, -5.416, -14.892], [-1.231, -3.963, -14.524], [-3.815, 2.149, -14.418], [-4.552, -7.578, -13.935], [-6.248, -4.78, -12.484], [-6.175, 3.695, -12.363], [-3.2, -0.719, -12.455], [-6.153, -0.569, -12.403], [-2.992, -4.856, -12.426], [-7.682, -2.616, -11.854], [-4.659, -2.715, -11.877], [-4.674, 1.663, -11.907], [-1.571, -2.597, -11.827], [-4.632, -6.612, -11.616], [-3.072, 0.018, -10.026], [-3.07, -8.677, -9.991], [-4.614, 1.06, -9.974], [-6.158, 0.047, -9.959], [-7.698, -3.28, -9.942], [-6.154, -4.303, -9.969], [-1.543, -3.294, -9.94], [-4.618, -7.637, -9.939], [-4.62, -3.283, -9.934], [-3.088, -4.309, -9.958], [-3.074, -1.095, -8.489], [-7.697, -2.174, -8.462], [-6.157, 3.253, -8.482], [-4.618, 2.177, -8.48], [-6.156, -1.1, -8.477], [-4.612, -2.171, -8.466], [-1.539, -2.172, -8.463], [-3.082, -5.459, -8.47], [-6.158, -5.459, -8.482], [-4.619, -6.536, -8.448], [-4.617, 1.087, -6.933], [-7.695, -3.266, -6.922], [-4.616, -3.264, -6.923], [-1.539, -3.264, -6.921], [-9.233, -4.353, -6.933], [-3.077, 0.001, -6.94], [-6.157, 0.006, -6.931], [-6.156, -4.35, -6.934], [-3.079, -4.35, -6.928], [-1.538, 1.084, -6.916], [-4.618, -2.178, -5.388], [-6.156, -5.444, -5.393], [-4.616, 2.175, -5.391], [-6.157, -1.089, -5.392], [-1.54, -2.177, -5.387], [-3.078, -5.444, -5.39], [-4.617, -6.533, -5.385], [-3.08, -1.088, -5.394], [-7.696, -2.178, -5.387], [-6.156, 3.263, -5.392], [-3.079, 0.0, -3.848], [-4.618, -3.265, -3.848], [-6.157, -4.354, -3.848], [-4.618, 1.088, -3.848], [0.0, 0.0, -3.848], [-1.539, -3.265, -3.848], [-3.079, -4.354, -3.848], [-1.539, 1.088, -3.848], [-6.157, 0.0, -3.848], [-7.696, -3.265, -3.848], [-4.618, -6.531, -2.309], [-3.079, -1.088, -2.309], [-4.618, -2.177, -2.309], [-6.157, -5.442, -2.309], [-7.696, -2.177, -2.309], [-6.157, 3.265, -2.309], [-1.539, -2.177, -2.309], [-3.079, -5.442, -2.309], [-4.618, 2.177, -2.309], [-6.157, -1.088, -2.309], [-3.079, -4.354, -0.77], [-1.539, 1.088, -0.77], [-3.079, 0.0, -0.77], [-4.618, -3.265, -0.77], [-6.157, 0.0, -0.77], [-7.696, -3.265, -0.77], [0.0, 0.0, -0.77], [-1.539, -3.265, -0.77], [-6.157, -4.354, -0.77], [-4.618, 1.088, -0.77], [-1.539, -2.177, 0.77], [-3.079, -5.442, 0.77], [-4.618, -6.531, 0.77], [-3.079, -1.088, 0.77], [-4.618, 2.177, 0.77], [-6.157, -1.088, 0.77], [-7.696, -2.177, 0.77], [-6.157, 3.265, 0.77], [-4.618, -2.177, 0.77], [-6.157, -5.442, 0.77], [0.0, 0.0, 2.309], [-1.539, -3.265, 2.309], [-3.079, -4.354, 2.309], [-1.539, 1.088, 2.309], [-6.157, -4.354, 2.309], [-4.618, 1.088, 2.309], [-6.157, 0.0, 2.309], [-7.696, -3.265, 2.309], [-3.079, 0.0, 2.309], [-4.618, -3.265, 2.309], [-7.696, -2.177, 3.848], [-6.157, 3.265, 3.848], [-1.539, -2.177, 3.848], [-3.079, -5.442, 3.848], [-4.618, -2.177, 3.848], [-6.157, -5.442, 3.848], [-4.618, 2.177, 3.848], [-6.157, -1.088, 3.848], [-4.618, -6.531, 3.848], [-3.079, -1.088, 3.848], [-6.156, -0.004, 5.39], [-7.694, -3.269, 5.391], [0.002, -0.002, 5.385], [-1.538, -3.269, 5.39], [-3.078, -0.003, 5.387], [-4.615, -3.268, 5.39], [-6.155, -4.357, 5.388], [-4.617, 1.085, 5.392], [-3.076, -4.358, 5.386], [-1.539, 1.085, 5.391], [-1.537, -2.175, 6.926], [-3.075, -5.451, 6.918], [-4.614, -2.178, 6.932], [-4.617, 2.178, 6.93], [-4.615, -6.531, 6.933], [-6.154, 3.263, 6.916], [-7.69, -2.18, 6.935], [-6.156, -5.448, 6.923], [-3.075, -1.09, 6.921], [-6.153, -1.094, 6.927], [-3.078, -4.362, 8.451], [-1.539, -3.29, 8.467], [-4.615, -3.287, 8.47], [-4.615, 1.068, 8.478], [-3.074, -8.706, 8.454], [-3.072, -0.0, 8.465], [-6.151, -4.359, 8.464], [-6.155, -0.007, 8.471], [-4.611, -7.63, 8.482], [-7.69, -3.283, 8.482], [-6.158, 3.234, 9.921], [-1.542, -2.136, 9.944], [-3.078, -1.119, 9.93], [-6.148, -5.478, 9.95], [-3.074, -5.471, 9.943], [-4.62, 2.218, 9.958], [-4.615, -2.159, 9.98], [-6.156, -1.113, 9.961], [-4.608, -6.509, 10.0], [-7.688, -2.163, 10.006], [-2.954, -4.59, 11.707], [-6.16, 3.894, 11.816], [-6.232, -4.81, 11.843], [-3.103, -0.571, 11.878], [-6.034, -0.418, 11.852], [-4.674, -7.21, 12.434], [-4.557, 1.615, 12.403], [-4.623, -2.748, 12.412], [-7.739, -2.839, 12.428], [-1.418, -2.656, 12.427], [-4.322, -5.125, 13.962], [-7.449, -0.9, 14.137], [-3.157, 1.022, 14.614], [-7.57, -3.626, 14.943], [-1.027, -1.912, 14.823], [-4.544, -2.397, 14.939], [-5.435, -4.66, 16.234], [-4.87, 2.586, 15.94], [-2.398, -3.869, 15.989], [-3.824, -8.185, 15.858], [-3.156, -0.965, 16.447], [-6.419, -1.753, 16.626], [-2.837, 1.612, 17.335], [-6.08, 0.705, 17.24], [-3.22, -5.976, 17.201], [-5.798, -3.566, 18.54], [-5.795, 4.062, 18.142], [-2.625, -2.743, 18.384], [-8.154, -2.39, 19.313], [-2.337, -0.258, 19.12], [-5.554, -0.994, 19.407], [-6.266, -6.064, 19.672], [-6.378, 1.907, 19.5], [-3.723, -4.456, 19.945], [-4.061, -6.853, 20.947], [-4.078, 0.424, 20.895], [-7.515, -0.035, 21.004]]}}, {"contact_face": "(100)", "contact_strains_percent": [4.0, -6.2], "area_angstrom2": 67.0, "formula": "C60Au30Ga35Si60", "electron_barrier_eV": 0.6, "hole_barrier_eV": 1.62, "interface_energy_J_per_m2": 1.76, "rough_electron_barriers_at_the_semiconductors_upper_and_lower_faces_from_the_field_in_its_middle_eV": [0.47, 0.73], "k_mesh": [4, 4, 1], "largest_force_eV_per_angstrom": 0.05, "relaxation_settled": true, "thickest_mixed_layer_angstrom": 0.0, "contact_atoms": 65, "contact_atoms_over_3.6_angstrom_from_the_semiconductors": 48, "structure_from_the_learned_potential": {"lattice_angstrom": [[-6.157, 4.354, 0.0], [-3.079, -8.707, 0.0], [-1.363, 3.039, 36.272]], "species": ["Ga", "Ga", "Ga", "Au", "Au", "Au", "Au", "Au", "Au", "Ga", "Ga", "Ga", "Ga", "Ga", "Si", "Si", "Si", "C", "Si", "C", "C", "C", "Si", "C", "C", "C", "C", "Si", "Si", "Si", "Si", "Si", "C", "C", "Si", "C", "Si", "C", "Si", "C", "Si", "C", "Si", "C", "Si", "C", "Si", "C", "Si", "C", "Si", "C", "Si", "C", "Si", "C", "Si", "C", "Si", "C", "Si", "C", "Si", "C", "Si", "C", "Si", "C", "Si", "C", "Si", "C", "Si", "C", "Si", "C", "Si", "C", "Si", "C", "Si", "C", "Si", "C", "Si", "C", "Si", "C", "Si", "C", "Si", "C", "Si", "C", "Si", "C", "Si", "C", "Si", "C", "Si", "C", "Si", "C", "Si", "C", "Si", "C", "Si", "C", "Si", "C", "Si", "C", "C", "Si", "Si", "Si", "Si", "C", "C", "Si", "C", "C", "C", "Si", "C", "C", "Si", "C", "C", "Si", "Si", "Si", "Ga", "Ga", "Ga", "Ga", "Ga", "Ga", "Au", "Au", "Au", "Au", "Au", "Au", "Ga", "Ga", "Ga", "Ga", "Ga", "Ga", "Au", "Au", "Au", "Au", "Au", "Au", "Ga", "Ga", "Ga", "Ga", "Ga", "Ga", "Au", "Au", "Au", "Au", "Au", "Au", "Ga", "Ga", "Ga", "Ga", "Ga", "Ga", "Au", "Au", "Au", "Au", "Au", "Au", "Ga", "Ga", "Ga"], "cartesian_positions_angstrom": [[-2.967, -7.516, -13.073], [-5.914, -2.189, -12.807], [-2.408, -0.824, -12.531], [-4.741, 0.055, -12.091], [-4.725, 3.069, -12.148], [-4.544, -4.466, -12.096], [-1.416, -2.772, -11.1], [-7.674, -2.835, -10.903], [-4.56, -7.165, -10.91], [-6.47, -0.545, -10.338], [-6.289, 3.871, -10.306], [-6.228, -4.794, -10.254], [-3.436, -3.948, -9.881], [-3.576, 0.374, -9.852], [-7.71, -2.132, -8.49], [-1.577, -2.122, -8.507], [-4.616, -6.466, -8.459], [-3.086, -5.407, -8.456], [-4.556, -2.187, -8.435], [-6.124, -1.146, -8.454], [-3.088, -1.037, -8.446], [-6.138, 3.181, -8.451], [-4.572, 2.137, -8.408], [-6.16, -5.438, -8.392], [-1.548, -3.274, -6.979], [-7.714, -3.266, -6.968], [-4.607, -7.627, -6.962], [-9.234, -4.371, -6.966], [-6.152, -0.006, -6.959], [-6.16, -4.325, -6.922], [-3.083, -4.357, -6.912], [-3.074, 0.001, -6.909], [-4.612, -3.265, -6.892], [-4.616, 1.071, -6.873], [-4.618, -2.166, -5.377], [-6.158, -5.437, -5.391], [-4.621, 2.183, -5.374], [-6.165, -1.086, -5.399], [-1.535, -2.18, -5.402], [-3.077, -5.446, -5.382], [-4.616, -6.53, -5.395], [-3.069, -1.092, -5.379], [-7.701, -2.178, -5.397], [-6.159, 3.27, -5.399], [-3.079, 0.0, -3.848], [-4.618, -3.265, -3.848], [-6.157, -4.354, -3.848], [-4.618, 1.088, -3.848], [0.0, 0.0, -3.848], [-1.539, -3.265, -3.848], [-3.079, -4.354, -3.848], [-1.539, 1.088, -3.848], [-6.157, 0.0, -3.848], [-7.696, -3.265, -3.848], [-4.618, -6.531, -2.309], [-3.079, -1.088, -2.309], [-4.618, -2.177, -2.309], [-6.157, -5.442, -2.309], [-7.696, -2.177, -2.309], [-6.157, 3.265, -2.309], [-1.539, -2.177, -2.309], [-3.079, -5.442, -2.309], [-4.618, 2.177, -2.309], [-6.157, -1.088, -2.309], [-3.079, -4.354, -0.77], [-1.539, 1.088, -0.77], [-3.079, 0.0, -0.77], [-4.618, -3.265, -0.77], [-6.157, 0.0, -0.77], [-7.696, -3.265, -0.77], [0.0, 0.0, -0.77], [-1.539, -3.265, -0.77], [-6.157, -4.354, -0.77], [-4.618, 1.088, -0.77], [-1.539, -2.177, 0.77], [-3.079, -5.442, 0.77], [-4.618, -6.531, 0.77], [-3.079, -1.088, 0.77], [-4.618, 2.177, 0.77], [-6.157, -1.088, 0.77], [-7.696, -2.177, 0.77], [-6.157, 3.265, 0.77], [-4.618, -2.177, 0.77], [-6.157, -5.442, 0.77], [0.0, 0.0, 2.309], [-1.539, -3.265, 2.309], [-3.079, -4.354, 2.309], [-1.539, 1.088, 2.309], [-6.157, -4.354, 2.309], [-4.618, 1.088, 2.309], [-6.157, 0.0, 2.309], [-7.696, -3.265, 2.309], [-3.079, 0.0, 2.309], [-4.618, -3.265, 2.309], [-7.696, -2.177, 3.848], [-6.157, 3.265, 3.848], [-1.539, -2.177, 3.848], [-3.079, -5.442, 3.848], [-4.618, -2.177, 3.848], [-6.157, -5.442, 3.848], [-4.618, 2.177, 3.848], [-6.157, -1.088, 3.848], [-4.618, -6.531, 3.848], [-3.079, -1.088, 3.848], [-6.155, 0.008, 5.388], [-7.695, -3.265, 5.399], [0.001, 0.003, 5.394], [-1.539, -3.271, 5.392], [-3.074, 0.012, 5.366], [-4.624, -3.278, 5.366], [-6.156, -4.359, 5.398], [-4.614, 1.1, 5.393], [-3.082, -4.361, 5.391], [-1.537, 1.097, 5.401], [-3.078, -1.114, 6.853], [-4.622, -2.175, 6.877], [-1.536, -2.177, 6.931], [-7.7, -2.171, 6.946], [-4.604, 2.191, 6.948], [-6.163, -1.094, 6.939], [-3.09, -5.46, 6.955], [-4.629, -6.545, 6.974], [-6.15, 3.255, 6.952], [-6.143, -5.438, 6.979], [-4.601, -3.216, 8.393], [-3.132, -0.063, 8.383], [-4.61, 1.066, 8.41], [-7.694, -3.271, 8.441], [-3.096, -4.299, 8.432], [-1.575, 0.99, 8.445], [-1.546, -3.278, 8.444], [-3.07, -8.681, 8.456], [-6.155, 0.046, 8.441], [-6.119, -4.28, 8.487], [-4.168, -1.822, 9.828], [-7.344, -2.638, 10.326], [-4.584, 1.657, 10.333], [-1.442, -2.523, 10.328], [-4.695, -7.289, 10.394], [-3.583, -4.841, 10.768], [-6.138, -5.029, 10.903], [-6.028, 3.678, 10.889], [-6.129, -0.522, 10.955], [-3.318, -2.66, 12.094], [-3.128, 0.281, 12.123], [-2.846, -6.904, 12.274], [-1.802, -4.722, 13.061], [-5.433, 0.768, 13.145], [-5.303, -6.123, 13.163], [-2.067, -1.149, 13.937], [-5.267, -2.615, 13.862], [-7.885, -4.614, 13.28], [-3.381, 0.939, 15.111], [-6.36, -0.555, 15.229], [-3.365, -6.19, 14.988], [-2.929, -3.34, 15.036], [-6.146, -4.727, 15.204], [-5.986, 2.498, 14.981], [-4.092, -1.314, 16.291], [-7.379, -2.702, 16.195], [-0.984, 0.296, 16.063], [-7.303, 1.004, 17.094], [-4.127, -4.787, 17.039], [-4.17, 2.407, 17.097], [-2.985, 0.28, 18.146], [-6.162, -1.201, 18.2], [-3.072, -6.963, 18.197], [-3.359, -2.69, 18.4], [-6.42, -4.097, 18.252], [-6.427, 3.192, 18.132], [-5.313, 1.0, 19.316], [-2.176, -4.842, 19.467], [-5.328, -6.213, 19.354], [-2.146, -1.098, 20.173], [-5.304, -2.686, 20.266], [-8.405, -4.109, 20.188], [-3.455, 0.965, 21.258], [-6.26, -0.479, 21.368], [-3.472, -6.272, 21.287], [-2.93, -3.245, 21.409], [-6.264, -4.91, 21.529], [-6.13, 2.439, 21.364], [-3.833, -1.162, 22.778], [-7.278, -2.71, 22.386], [-1.313, 0.24, 22.564]]}, "structure_relaxed_in_r2scan": {"lattice_angstrom": [[-6.157, 4.354, 0.0], [-3.079, -8.707, 0.0], [-1.373, 2.937, 36.337]], "species": ["Ga", "Ga", "Ga", "Au", "Au", "Au", "Au", "Au", "Au", "Ga", "Ga", "Ga", "Ga", "Ga", "Si", "Si", "Si", "C", "Si", "C", "C", "C", "Si", "C", "C", "C", "C", "Si", "Si", "Si", "Si", "Si", "C", "C", "Si", "C", "Si", "C", "Si", "C", "Si", "C", "Si", "C", "Si", "C", "Si", "C", "Si", "C", "Si", "C", "Si", "C", "Si", "C", "Si", "C", "Si", "C", "Si", "C", "Si", "C", "Si", "C", "Si", "C", "Si", "C", "Si", "C", "Si", "C", "Si", "C", "Si", "C", "Si", "C", "Si", "C", "Si", "C", "Si", "C", "Si", "C", "Si", "C", "Si", "C", "Si", "C", "Si", "C", "Si", "C", "Si", "C", "Si", "C", "Si", "C", "Si", "C", "Si", "C", "Si", "C", "Si", "C", "Si", "C", "C", "Si", "Si", "Si", "Si", "C", "C", "Si", "C", "C", "C", "Si", "C", "C", "Si", "C", "C", "Si", "Si", "Si", "Ga", "Ga", "Ga", "Ga", "Ga", "Ga", "Au", "Au", "Au", "Au", "Au", "Au", "Ga", "Ga", "Ga", "Ga", "Ga", "Ga", "Au", "Au", "Au", "Au", "Au", "Au", "Ga", "Ga", "Ga", "Ga", "Ga", "Ga", "Au", "Au", "Au", "Au", "Au", "Au", "Ga", "Ga", "Ga", "Ga", "Ga", "Ga", "Au", "Au", "Au", "Au", "Au", "Au", "Ga", "Ga", "Ga"], "cartesian_positions_angstrom": [[-2.907, -7.402, -13.044], [-6.003, -2.131, -12.832], [-2.373, -0.778, -12.5], [-4.734, 0.061, -12.102], [-4.611, 3.083, -12.132], [-4.504, -4.477, -12.107], [-1.473, -2.813, -11.078], [-7.688, -2.825, -10.87], [-4.583, -7.177, -10.901], [-6.422, -0.549, -10.337], [-6.245, 3.824, -10.351], [-6.17, -4.693, -10.209], [-3.461, -3.958, -9.865], [-3.608, 0.376, -9.855], [-7.716, -2.13, -8.49], [-1.59, -2.117, -8.511], [-4.627, -6.473, -8.456], [-3.102, -5.417, -8.451], [-4.566, -2.193, -8.425], [-6.13, -1.147, -8.449], [-3.104, -1.036, -8.453], [-6.145, 3.171, -8.475], [-4.569, 2.124, -8.42], [-6.162, -5.441, -8.389], [-1.553, -3.276, -6.984], [-7.717, -3.27, -6.966], [-4.609, -7.636, -6.963], [-9.232, -4.378, -6.97], [-6.15, -0.004, -6.953], [-6.162, -4.328, -6.915], [-3.09, -4.361, -6.906], [-3.082, 0.001, -6.908], [-4.617, -3.268, -6.877], [-4.622, 1.075, -6.864], [-4.62, -2.166, -5.375], [-6.159, -5.441, -5.384], [-4.623, 2.182, -5.373], [-6.167, -1.086, -5.394], [-1.537, -2.179, -5.407], [-3.077, -5.448, -5.376], [-4.615, -6.531, -5.399], [-3.071, -1.092, -5.377], [-7.702, -2.179, -5.401], [-6.16, 3.268, -5.398], [-3.079, 0.0, -3.848], [-4.618, -3.265, -3.848], [-6.157, -4.354, -3.848], [-4.618, 1.088, -3.848], [0.0, 0.0, -3.848], [-1.539, -3.265, -3.848], [-3.079, -4.354, -3.848], [-1.539, 1.088, -3.848], [-6.157, 0.0, -3.848], [-7.696, -3.265, -3.848], [-4.618, -6.531, -2.309], [-3.079, -1.088, -2.309], [-4.618, -2.177, -2.309], [-6.157, -5.442, -2.309], [-7.696, -2.177, -2.309], [-6.157, 3.265, -2.309], [-1.539, -2.177, -2.309], [-3.079, -5.442, -2.309], [-4.618, 2.177, -2.309], [-6.157, -1.088, -2.309], [-3.079, -4.354, -0.77], [-1.539, 1.088, -0.77], [-3.079, 0.0, -0.77], [-4.618, -3.265, -0.77], [-6.157, 0.0, -0.77], [-7.696, -3.265, -0.77], [0.0, 0.0, -0.77], [-1.539, -3.265, -0.77], [-6.157, -4.354, -0.77], [-4.618, 1.088, -0.77], [-1.539, -2.177, 0.77], [-3.079, -5.442, 0.77], [-4.618, -6.531, 0.77], [-3.079, -1.088, 0.77], [-4.618, 2.177, 0.77], [-6.157, -1.088, 0.77], [-7.696, -2.177, 0.77], [-6.157, 3.265, 0.77], [-4.618, -2.177, 0.77], [-6.157, -5.442, 0.77], [0.0, 0.0, 2.309], [-1.539, -3.265, 2.309], [-3.079, -4.354, 2.309], [-1.539, 1.088, 2.309], [-6.157, -4.354, 2.309], [-4.618, 1.088, 2.309], [-6.157, 0.0, 2.309], [-7.696, -3.265, 2.309], [-3.079, 0.0, 2.309], [-4.618, -3.265, 2.309], [-7.696, -2.177, 3.848], [-6.157, 3.265, 3.848], [-1.539, -2.177, 3.848], [-3.079, -5.442, 3.848], [-4.618, -2.177, 3.848], [-6.157, -5.442, 3.848], [-4.618, 2.177, 3.848], [-6.157, -1.088, 3.848], [-4.618, -6.531, 3.848], [-3.079, -1.088, 3.848], [-6.16, 0.011, 5.388], [-7.699, -3.265, 5.392], [-0.004, 0.008, 5.393], [-1.544, -3.273, 5.384], [-3.079, 0.011, 5.363], [-4.629, -3.279, 5.362], [-6.161, -4.357, 5.398], [-4.618, 1.1, 5.393], [-3.088, -4.361, 5.39], [-1.543, 1.096, 5.393], [-3.088, -1.114, 6.842], [-4.627, -2.179, 6.87], [-1.546, -2.173, 6.912], [-7.71, -2.172, 6.932], [-4.612, 2.193, 6.946], [-6.17, -1.096, 6.935], [-3.099, -5.462, 6.946], [-4.639, -6.546, 6.96], [-6.158, 3.255, 6.942], [-6.152, -5.437, 6.977], [-4.611, -3.212, 8.394], [-3.149, -0.068, 8.381], [-4.623, 1.069, 8.418], [-7.708, -3.276, 8.434], [-3.102, -4.3, 8.434], [-1.592, 0.988, 8.432], [-1.55, -3.271, 8.425], [-3.09, -8.684, 8.449], [-6.164, 0.055, 8.426], [-6.124, -4.278, 8.488], [-4.188, -1.812, 9.819], [-7.425, -2.586, 10.28], [-4.599, 1.646, 10.349], [-1.455, -2.53, 10.305], [-4.692, -7.267, 10.358], [-3.544, -4.829, 10.761], [-6.145, -5.021, 10.902], [-6.063, 3.685, 10.864], [-6.168, -0.506, 10.954], [-3.342, -2.629, 12.07], [-3.075, 0.296, 12.111], [-2.885, -6.92, 12.24], [-1.816, -4.733, 13.076], [-5.37, 0.704, 13.184], [-5.325, -6.087, 13.204], [-2.052, -1.15, 13.964], [-5.252, -2.579, 13.893], [-7.887, -4.626, 13.292], [-3.327, 0.946, 15.11], [-6.383, -0.574, 15.233], [-3.317, -6.209, 14.953], [-2.946, -3.343, 15.034], [-6.118, -4.701, 15.221], [-5.958, 2.487, 14.96], [-4.093, -1.306, 16.289], [-7.406, -2.708, 16.223], [-0.956, 0.275, 16.105], [-7.256, 1.001, 17.097], [-4.105, -4.825, 17.05], [-4.189, 2.407, 17.106], [-2.992, 0.283, 18.152], [-6.111, -1.186, 18.222], [-3.083, -6.981, 18.274], [-3.317, -2.68, 18.382], [-6.395, -4.092, 18.221], [-6.431, 3.179, 18.209], [-5.277, 1.001, 19.385], [-2.14, -4.836, 19.478], [-5.347, -6.216, 19.383], [-2.164, -1.061, 20.24], [-5.273, -2.646, 20.28], [-8.344, -4.11, 20.23], [-3.425, 0.984, 21.406], [-6.163, -0.455, 21.5], [-3.472, -6.275, 21.356], [-2.947, -3.271, 21.406], [-6.157, -4.87, 21.566], [-6.098, 2.448, 21.422], [-3.758, -1.217, 22.859], [-7.278, -2.697, 22.356], [-1.221, 0.192, 22.581]]}}], "notes_on_the_results": {"notes": ["the search could add or remove atoms at the chemical potentials given, as if from a reservoir, and the interface energy includes what that gained; had the two crystals been their only source, with pure elements left over, the same cells would give 1.93 J/m², or less if those elements reacted in turn"]}, "run_times": ["structure search with the learned potential PET-MAD, 2 runs (185 to 191 atoms): 946 to 1,111 s each on 16 vCPUs (AMD EPYC).", "r²SCAN relaxation in our DFT code, 2 runs (185 to 191 atoms): 137 to 210 s each on 16 vCPUs (AMD EPYC, Intel Xeon).", "r²SCAN single point in our DFT code (191 atoms): 757 s on 16 vCPUs (AMD EPYC).", "r²SCAN single point in our DFT code (185 atoms): 234 s on 16 vCPUs (AMD EPYC)."]}